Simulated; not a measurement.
{"material": "C2/m Ni₃Sn₄(100) on P4/nmm HfSiS(001)", "family": "joints between two conductors", "design": {"substrate": "HfSiS", "film": "Ni3Sn4", "fit": 1}, "method": "One abrupt interface between two stoichiometric slabs in vacuum, at 0 K, with the film strained to the substrate. Indices are on the axes of each space group's standard setting. Each crystal was relaxed beforehand in r²SCAN+rVV10 in VASP. The learned potential PET-MAD ranked its faces and endings, and with D3 chose the arrangement, and but for magnetic metals and some other magnets set the film's thinning and inner displacements and each slab's far face, which DFT holds as they are. r²SCAN+rVV10 in our DFT code (PAW, 480 eV, dipole correction) relaxed up to 6 Å on each side of the interface, and the same atoms of each slab alone, for up to three pairs of endings. The values are those of the pair with the highest work of separation less the cost of its two cuts, which is the potential's less what the bare slabs gain in DFT. That pair's bare film is then compared, by its shape, with a table, made once beforehand, of the substrates that this library's calculations relaxed for the same cut of its face. Here the most like of them lies clearly above the lowest in a cell that tiles this one, of those with no more paired anions. So the film is also started from that lowest slab, strained to fit, and relaxed and run in the same way as the search's. It ends 0.38 J/m² lower, so the work of separation, the film's bare levels and the contact potential are that film's.", "check_against_measurements": {"summary": "The works were compared with published values for 30 pairs. The 6 pairs of solid elements, whose values rest on estimated surface energies, were 0.27 J/m² off (root mean square), but the 24 of a metal on a carbide, nitride or boride, mostly measured as liquid drops and then raised by 28% (the median by which the solid metals' calculated surface energies exceed their liquids' measured surface tensions), were 1.3 J/m² too high on average, and their differences hardly beat predicting none (1.15 against 1.26 J/m²). The work functions of 41 faces, nearly all of elements, were 0.31 eV off, and 0.11 eV too low on average. Works between other compounds, and the distance, are unchecked. About a fifth of the library was added after this comparison: most of its magnets, ordered alloys and semimetals, every crystal of over 24 atoms, and those with Pr, Nd or a noble gas.", "properties": {"work of separation": {"bar": "missed, with an error in a change of 1.18 J/m², against a bar of 0.45 and 1.44 for predicting no change", "least_change_taken_as_resolved": "1.45 J/m²"}, "contact potential": {"bar": "missed, with an error in a change of 0.41 eV, against a bar of 0.30 and 0.82 for predicting no change", "least_change_taken_as_resolved": "0.45 eV"}}}, "warnings": ["Nothing tests how far the two crystals would react in time, or whether this interface could be grown. Other faces, endings or oxygen contents can give very different values."], "caution": "Some of these results are doubtful; see the notes after them.", "substrate": {"formula": "HfSiS", "space_group": "P4/nmm", "lattice_lengths_A": [3.515, 3.515, 7.999], "face": "(001)", "cells_in_the_ending": 1, "outer_planes_before_relaxing": "S, Hf at 0.9 Å", "on_the_relaxed_bare_face": "each element's outermost atom lies at a depth of 0.0 Å for S, 1.0 Å for Hf and 3.1 Å for Si", "bare_work_function_eV": 4.72}, "film": {"formula": "Ni3Sn4", "space_group": "C2/m", "lattice_lengths_A": [12.135, 4.041, 5.201], "face": "(100)", "cells_in_the_ending": 1, "outer_planes_before_relaxing": "Ni, Sn at 0.8 Å, Sn at 2.0 Å, Ni at 2.5 Å", "on_the_relaxed_bare_face": "each element's outermost atom lies at a depth of 0.0 Å for Ni and 0.4 Å for Sn", "note": "The lattice lengths are the unstrained crystal's, and the bare levels the strained film's.", "bare_work_function_eV": 4.39}, "fit": "6 cells of Ni₃Sn₄(100) on 10 of HfSiS(001), with [010] along [120], in 123.5 Å² and 204 atoms; the film is strained by +0.8% and −2.8% in the plane and +1.0% along its normal", "values": {"work_of_separation_J_per_m2": 0.95, "shortest_distance_across_A": 2.08, "contact_potential_eV": -0.32}, "standard_errors": {}, "definitions": {"work_of_separation_J_per_m2": "The energy to part the interface into two relaxed slabs, with the film still strained.", "shortest_distance_across_A": "The shortest distance between an atom of the substrate and one of the film.", "contact_potential_eV": "The film's work function less the substrate's, on the bare faces that join."}, "search": ["the learned potential PET-MAD, with D3's dispersion, relaxed 40 placings of 3 pairs of endings, and has a work of separation of 1.43 J/m² for this one, against its own bare slabs", "HfSiS ends, before relaxing and in one cell of its face, in S, Hf at 0.9 Å", "Ni₃Sn₄ ends, before relaxing and in one cell of its face, in Ni, Sn at 0.8 Å, Sn at 2.0 Å, Ni at 2.5 Å"], "other_endings": ["with Ni₃Sn₄ ending in Sn, Ni at 0.5 Å, Ni at 1.3 Å, Sn at 1.8 Å, the search's own cells rank 0.63 J/m² behind in the same DFT, and that pair was taken no further", "with Ni₃Sn₄ ending in Sn, Ni at 0.8 Å, Sn at 1.7 Å, Sn at 2.9 Å, the search's own cells rank 0.69 J/m² behind in the same DFT, and that pair was taken no further"], "bonding": "shortest distance across 2.08 Å (Ni–S, the film's atom first); contacts within 1.17 times their covalent radii and 0.7 Å of both atoms' shortest: Ni–S 8.1 per nm² at 2.08–2.38 Å, Ni–Hf 2.4 per nm² at 2.76–2.91 Å, Sn–S 0.8 per nm² at 2.85 Å, Sn–Hf 0.8 per nm² at 3.63 Å", "structure": {"cell_A": [[3.515, 7.03, 0.0], [-14.059, 7.03, 0.0], [0.0, 0.0, 40.32]], "symbols": "S Hf Si Si Hf S S Hf Si Si Hf S S Hf Si Si Hf S S Hf Si Si Hf S S Hf Si Si Hf S S Hf Si Si Hf S S Hf Si Si Hf S S Hf Si Si Hf S S Hf Si Si Hf S S Hf Si Si Hf S S Hf Si Si Hf S S Hf Si Si Hf S S Hf Si Si Hf S S Hf Si Si Hf S S Hf Si Si Hf S S Hf Si Si Hf S S Hf Si Si Hf S S Hf Si Si Hf S S Hf Si Si Hf S S Hf Si Si Hf S Sn Sn Ni Ni Sn Sn Ni Sn Sn Ni Ni Sn Sn Ni Sn Sn Ni Ni Sn Sn Ni Sn Sn Ni Ni Sn Sn Ni Sn Sn Ni Ni Sn Sn Ni Sn Sn Ni Ni Sn Sn Ni Sn Sn Ni Ni Sn Sn Ni Sn Sn Ni Ni Sn Sn Ni Sn Sn Ni Ni Sn Sn Ni Sn Sn Ni Ni Sn Sn Ni Sn Sn Ni Ni Sn Sn Ni Sn Sn Ni Ni Sn Sn Ni", "substrate_atoms": 120, "positions_from_the_learned_potential_A": [[-8.79, 7.03, 6.82], [-10.54, 8.79, 7.8], [-10.55, 7.03, 9.91], [-8.79, 8.79, 9.91], [-8.79, 7.03, 12.03], [-10.54, 8.79, 12.92], [-8.79, 7.03, 14.86], [-10.54, 8.79, 15.74], [-10.54, 7.02, 17.86], [-8.79, 8.79, 17.88], [-8.77, 7.0, 19.97], [-10.56, 8.7, 20.85], [-8.79, 10.55, 6.82], [-10.54, 12.3, 7.8], [-10.55, 10.55, 9.91], [-8.79, 12.3, 9.91], [-8.79, 10.54, 12.03], [-10.54, 12.3, 12.92], [-8.79, 10.54, 14.86], [-10.54, 12.3, 15.74], [-10.55, 10.54, 17.87], [-8.79, 12.29, 17.86], [-8.79, 10.57, 20.0], [-10.59, 12.3, 20.85], [-5.27, 3.52, 6.82], [-7.03, 5.27, 7.8], [-3.52, 10.55, 9.91], [-5.27, 5.27, 9.91], [-5.27, 3.51, 12.03], [-7.03, 5.27, 12.92], [-5.27, 3.51, 14.86], [-7.03, 5.27, 15.74], [-3.52, 10.54, 17.86], [-5.27, 5.27, 17.88], [-5.26, 3.52, 19.98], [-7.03, 5.26, 20.79], [-5.27, 7.03, 6.82], [-7.03, 8.79, 7.8], [-7.03, 7.03, 9.91], [-5.27, 8.79, 9.91], [-5.27, 7.03, 12.03], [-7.03, 8.79, 12.92], [-5.27, 7.03, 14.86], [-7.03, 8.79, 15.74], [-7.02, 7.03, 17.87], [-5.28, 8.79, 17.87], [-5.28, 7.05, 20.02], [-7.03, 8.84, 20.98], [-5.27, 10.55, 6.82], [-10.54, 5.27, 7.8], [-7.03, 10.55, 9.91], [-8.79, 5.27, 9.91], [-5.27, 10.54, 12.03], [-7.03, 12.3, 12.92], [-5.27, 10.54, 14.86], [-7.03, 12.3, 15.74], [-7.04, 10.55, 17.86], [-8.79, 5.27, 17.85], [-5.3, 10.54, 19.96], [-10.52, 5.27, 20.96], [-1.76, 3.52, 6.82], [-3.51, 5.27, 7.8], [-3.52, 3.52, 9.91], [-1.76, 5.27, 9.91], [-1.76, 3.51, 12.03], [-3.51, 5.27, 12.92], [-1.76, 3.51, 14.86], [-3.51, 5.27, 15.74], [-3.51, 3.51, 17.88], [-1.76, 5.27, 17.88], [-1.72, 3.52, 20.0], [-3.47, 5.2, 21.03], [-1.76, 7.03, 6.82], [-3.51, 8.79, 7.8], [-3.52, 7.03, 9.91], [-1.76, 8.79, 9.91], [-1.76, 7.03, 12.03], [-3.51, 8.79, 12.92], [-1.76, 7.03, 14.86], [-3.51, 8.79, 15.74], [-3.53, 7.03, 17.89], [-1.77, 8.79, 17.89], [-1.8, 7.02, 20.01], [-3.56, 8.83, 20.97], [-12.3, 7.03, 6.82], [0.0, 1.76, 7.8], [3.51, 7.03, 9.91], [-12.3, 8.79, 9.91], [-12.3, 7.03, 12.03], [0.0, 1.76, 12.92], [-12.3, 7.03, 14.86], [0.0, 1.76, 15.74], [-0.0, 0.0, 17.87], [-12.3, 8.78, 17.86], [-12.3, 7.01, 19.96], [0.11, 1.73, 21.03], [1.76, 3.52, 6.82], [0.0, 5.27, 7.8], [-0.0, 3.52, 9.91], [1.76, 5.27, 9.91], [1.76, 3.51, 12.03], [0.0, 5.27, 12.92], [1.76, 3.51, 14.86], [0.0, 5.27, 15.74], [0.01, 3.52, 17.88], [1.75, 5.29, 17.88], [-12.29, 10.51, 19.97], [0.04, 5.34, 20.91], [1.76, 7.03, 6.82], [-3.51, 1.76, 7.8], [-0.0, 7.03, 9.91], [-1.76, 1.76, 9.91], [1.76, 7.03, 12.03], [-3.51, 1.76, 12.92], [1.76, 7.03, 14.86], [-3.51, 1.76, 15.74], [-0.01, 7.04, 17.89], [-1.75, 1.76, 17.89], [1.76, 7.07, 20.0], [-3.57, 1.81, 21.04], [-2.95, 1.5, 33.5], [2.36, 5.43, 32.56], [0.08, 6.57, 31.74], [-13.31, 6.68, 31.03], [-1.54, 0.79, 30.55], [-10.41, 11.82, 29.38], [-0.23, 0.14, 28.5], [-0.62, 2.54, 27.68], [-12.95, 6.53, 26.5], [-1.18, 0.63, 25.98], [-1.73, 3.06, 25.3], [2.38, 5.39, 24.57], [-2.1, 1.18, 23.61], [-0.41, 6.97, 22.45], [-12.33, 6.19, 33.5], [-7.01, 10.12, 32.56], [-9.29, 11.26, 31.74], [-8.62, 4.34, 31.03], [-10.91, 5.48, 30.55], [-5.72, 9.47, 29.38], [-9.6, 4.83, 28.5], [-9.99, 7.2, 27.63], [-8.3, 4.15, 26.49], [-10.56, 5.33, 25.77], [-11.08, 7.79, 25.25], [-6.88, 10.09, 24.44], [-11.8, 6.09, 23.47], [-10.15, 11.66, 22.79], [-7.64, 3.85, 33.5], [-2.32, 7.78, 32.56], [-4.61, 8.92, 31.74], [-3.93, 1.99, 31.03], [-6.23, 3.14, 30.55], [-1.03, 7.13, 29.38], [-4.92, 2.48, 28.5], [-5.31, 4.87, 27.63], [-0.1, 8.79, 26.49], [-2.38, 9.93, 25.92], [-6.39, 5.41, 25.29], [-2.16, 7.72, 24.36], [-3.56, 10.53, 23.65], [-5.38, 9.16, 22.48], [-1.2, 5.02, 33.5], [0.61, 1.92, 32.56], [-1.68, 3.06, 31.74], [-11.55, 10.19, 31.03], [0.22, 4.31, 30.55], [-12.16, 8.3, 29.38], [1.53, 3.65, 28.5], [1.13, 6.04, 27.64], [-11.18, 10.05, 26.52], [0.52, 4.15, 25.9], [0.06, 6.56, 25.16], [0.71, 1.96, 24.58], [-0.86, 4.7, 23.56], [-2.86, 3.5, 22.5], [-10.57, 9.71, 33.5], [-8.77, 6.61, 32.56], [-11.05, 7.75, 31.74], [-6.86, 7.85, 31.03], [-9.15, 8.99, 30.55], [-7.48, 5.96, 29.38], [-7.85, 8.34, 28.5], [-8.22, 10.76, 27.6], [-6.53, 7.69, 26.48], [-8.79, 8.84, 25.93], [-9.29, 11.34, 25.22], [-8.71, 6.62, 24.5], [-9.92, 9.39, 23.65], [-12.09, 8.5, 22.47], [-5.88, 7.36, 33.5], [-4.08, 4.26, 32.56], [-6.36, 5.4, 31.74], [-2.18, 5.51, 31.03], [-4.47, 6.65, 30.55], [-2.79, 3.62, 29.38], [-3.16, 6.0, 28.5], [-3.56, 8.37, 27.64], [-1.82, 5.35, 26.51], [-4.06, 6.45, 25.89], [-4.63, 8.88, 25.26], [-4.07, 4.16, 24.58], [-5.15, 6.95, 23.62], [-7.16, 5.81, 22.8]], "relaxed_positions_A": [[-8.79, 7.03, 6.82], [-10.54, 8.79, 7.8], [-10.55, 7.03, 9.91], [-8.79, 8.79, 9.91], [-8.79, 7.03, 12.03], [-10.54, 8.79, 12.92], [-8.79, 7.03, 14.86], [-10.54, 8.79, 15.74], [-10.54, 7.03, 17.88], [-8.79, 8.79, 17.91], [-8.78, 6.99, 20.01], [-10.6, 8.7, 20.89], [-8.79, 10.55, 6.82], [-10.54, 12.3, 7.8], [-10.55, 10.55, 9.91], [-8.79, 12.3, 9.91], [-8.79, 10.54, 12.03], [-10.54, 12.3, 12.92], [-8.79, 10.54, 14.86], [-10.54, 12.3, 15.74], [-10.54, 10.54, 17.89], [-8.79, 12.29, 17.88], [-8.8, 10.58, 20.03], [-10.57, 12.28, 20.88], [-5.27, 3.52, 6.82], [-7.03, 5.27, 7.8], [-3.52, 10.55, 9.91], [-5.27, 5.27, 9.91], [-5.27, 3.51, 12.03], [-7.03, 5.27, 12.92], [-5.27, 3.51, 14.86], [-7.03, 5.27, 15.74], [-3.52, 10.54, 17.88], [-5.26, 5.27, 17.89], [-5.26, 3.53, 20.0], [-7.03, 5.28, 20.82], [-5.27, 7.03, 6.82], [-7.03, 8.79, 7.8], [-7.03, 7.03, 9.91], [-5.27, 8.79, 9.91], [-5.27, 7.03, 12.03], [-7.03, 8.79, 12.92], [-5.27, 7.03, 14.86], [-7.03, 8.79, 15.74], [-7.03, 7.04, 17.89], [-5.27, 8.79, 17.89], [-5.28, 7.04, 20.04], [-7.01, 8.84, 21.02], [-5.27, 10.55, 6.82], [-10.54, 5.27, 7.8], [-7.03, 10.55, 9.91], [-8.79, 5.27, 9.91], [-5.27, 10.54, 12.03], [-7.03, 12.3, 12.92], [-5.27, 10.54, 14.86], [-7.03, 12.3, 15.74], [-7.03, 10.54, 17.88], [-8.79, 5.28, 17.88], [-5.29, 10.54, 19.99], [-10.52, 5.26, 21.0], [-1.76, 3.52, 6.82], [-3.51, 5.27, 7.8], [-3.52, 3.52, 9.91], [-1.76, 5.27, 9.91], [-1.76, 3.51, 12.03], [-3.51, 5.27, 12.92], [-1.76, 3.51, 14.86], [-3.51, 5.27, 15.74], [-3.51, 3.51, 17.9], [-1.76, 5.28, 17.91], [-1.74, 3.51, 20.03], [-3.46, 5.21, 21.06], [-1.76, 7.03, 6.82], [-3.51, 8.79, 7.8], [-3.52, 7.03, 9.91], [-1.76, 8.79, 9.91], [-1.76, 7.03, 12.03], [-3.51, 8.79, 12.92], [-1.76, 7.03, 14.86], [-3.51, 8.79, 15.74], [-3.52, 7.03, 17.9], [-1.76, 8.79, 17.91], [-1.78, 7.03, 20.04], [-3.57, 8.84, 21.02], [-12.3, 7.03, 6.82], [0.0, 1.76, 7.8], [3.51, 7.03, 9.91], [-12.3, 8.79, 9.91], [-12.3, 7.03, 12.03], [0.0, 1.76, 12.92], [-12.3, 7.03, 14.86], [0.0, 1.76, 15.74], [0.0, -0.0, 17.88], [-12.3, 8.78, 17.89], [-12.3, 7.01, 19.99], [0.1, 1.72, 21.07], [1.76, 3.52, 6.82], [0.0, 5.27, 7.8], [-0.0, 3.52, 9.91], [1.76, 5.27, 9.91], [1.76, 3.51, 12.03], [0.0, 5.27, 12.92], [1.76, 3.51, 14.86], [0.0, 5.27, 15.74], [0.01, 3.52, 17.9], [1.75, 5.28, 17.9], [-12.3, 10.52, 20.0], [0.02, 5.37, 20.96], [1.76, 7.03, 6.82], [-3.51, 1.76, 7.8], [-0.0, 7.03, 9.91], [-1.76, 1.76, 9.91], [1.76, 7.03, 12.03], [-3.51, 1.76, 12.92], [1.76, 7.03, 14.86], [-3.51, 1.76, 15.74], [-0.0, 7.04, 17.91], [-1.75, 1.76, 17.91], [1.76, 7.06, 20.03], [-3.56, 1.82, 21.06], [-2.95, 1.5, 33.56], [2.36, 5.43, 32.62], [0.08, 6.57, 31.8], [-13.31, 6.67, 31.09], [-1.54, 0.79, 30.61], [-10.41, 11.81, 29.44], [-0.23, 0.13, 28.56], [-0.64, 2.54, 27.73], [-12.95, 6.53, 26.53], [-1.19, 0.62, 26.04], [-1.74, 3.04, 25.33], [2.36, 5.38, 24.62], [-2.05, 1.16, 23.63], [-0.4, 6.98, 22.5], [-12.33, 6.19, 33.56], [-7.01, 10.12, 32.62], [-9.29, 11.26, 31.8], [-8.62, 4.33, 31.09], [-10.91, 5.48, 30.61], [-5.72, 9.47, 29.44], [-9.6, 4.82, 28.56], [-9.99, 7.21, 27.66], [-8.32, 4.16, 26.54], [-10.56, 5.35, 25.82], [-11.06, 7.81, 25.28], [-6.87, 10.08, 24.51], [-11.81, 6.08, 23.52], [-10.19, 11.67, 22.84], [-7.64, 3.84, 33.56], [-2.32, 7.77, 32.62], [-4.61, 8.91, 31.8], [-3.93, 1.99, 31.09], [-6.23, 3.13, 30.61], [-1.03, 7.13, 29.44], [-4.92, 2.48, 28.56], [-5.32, 4.86, 27.68], [-0.11, 8.77, 26.53], [-2.4, 9.93, 26.0], [-6.41, 5.4, 25.34], [-2.15, 7.7, 24.38], [-3.56, 10.52, 23.71], [-5.37, 9.15, 22.54], [-1.2, 5.01, 33.56], [0.6, 1.91, 32.62], [-1.68, 3.05, 31.8], [-11.55, 10.19, 31.09], [0.22, 4.3, 30.61], [-12.16, 8.3, 29.44], [1.53, 3.65, 28.56], [1.12, 6.04, 27.7], [-11.17, 10.06, 26.57], [0.5, 4.15, 25.99], [0.06, 6.55, 25.18], [0.73, 1.97, 24.66], [-0.83, 4.66, 23.59], [-2.89, 3.51, 22.55], [-10.57, 9.7, 33.56], [-8.77, 6.6, 32.62], [-11.05, 7.74, 31.8], [-6.86, 7.85, 31.09], [-9.16, 8.99, 30.61], [-7.48, 5.96, 29.44], [-7.85, 8.34, 28.56], [-8.22, 10.76, 27.65], [-6.54, 7.68, 26.52], [-8.79, 8.85, 25.95], [-9.29, 11.33, 25.25], [-8.72, 6.63, 24.49], [-9.89, 9.4, 23.63], [-12.12, 8.49, 22.51], [-5.88, 7.36, 33.56], [-4.08, 4.26, 32.62], [-6.37, 5.4, 31.8], [-2.18, 5.5, 31.09], [-4.47, 6.65, 30.61], [-2.79, 3.61, 29.44], [-3.16, 5.99, 28.56], [-3.57, 8.36, 27.69], [-1.83, 5.36, 26.54], [-4.08, 6.45, 25.96], [-4.62, 8.87, 25.29], [-4.1, 4.14, 24.63], [-5.12, 6.92, 23.67], [-7.13, 5.77, 22.83]], "largest_force_eV_per_A": 0.018}, "notes_on_the_results": {"warnings": ["HfSiS has few states at its Fermi level, which its faces, strain or doping can therefore move, and it's calculated without spin–orbit coupling.", "Alone, the slab of Ni₃Sn₄ has rearranged, moving an atom of Ni by 2.5 Å. Its bare levels are that slab's, and the work is measured against it.", "The joined cell is the search's own, and wasn't started again from the lower bare film, so it may not be the lowest. A lower one would have a higher work, and could have another line-up and dipole.", "The comparison with measurements had each search's own bare slabs and joined cell, so it doesn't test a work that is found this way."]}, "run_times": ["structure search with the learned potential PET-MAD and D3 (204 atoms): 425 s on 16 vCPUs (AMD EPYC).", "r²SCAN+rVV10 relaxation of a slab in our DFT code, 7 runs (84 to 204 atoms): 51 to 1,127 s each on 16 vCPUs (AMD EPYC).", "r²SCAN+rVV10 single point of a slab in our DFT code, 3 runs (204 atoms): 326 to 581 s each on 60 vCPUs (AMD EPYC, Intel Xeon).", "r²SCAN+rVV10 single point of a slab in our DFT code, 4 runs (84 to 120 atoms): 59 to 265 s each on 16 vCPUs (AMD EPYC, Intel Xeon).", "r²SCAN+rVV10 relaxation of the film that starts from the table's slab in our DFT code (84 atoms): 170 s on 16 vCPUs (Intel Xeon).", "r²SCAN+rVV10 single point of the film that starts from the table's slab in our DFT code (84 atoms): 78 s on 16 vCPUs (Intel Xeon)."]}